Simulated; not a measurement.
{"formula": "La2Co3Ge5", "space_group": "Ibam", "property": "electric field gradients and quadrupole couplings", "method": {"name": "r²SCAN", "program": "dft", "known_error": "In our tests on 74 crystals, none a known magnet or with a U, 83 quadrupole couplings lay typically 10% from the measured ones, but small ones can be far off, and in four salts with nearly degenerate d orbitals Fe's Mössbauer splittings were mostly 1.6 to 3 times too large."}, "notes": ["The gradients are for atoms at rest. Vzz is the tensor's principal value of largest size. A coupling is the size of eQVzz/h, for the isotope's tabulated quadrupole moment Q (Stone, IAEA, INDC(NDS)-0833, 2021). A site's number counts its element's sites in the structure's order.", "The remaining notes are on the crystal's structure and ground state.", "r²SCAN puts the magnetic metals Cr, Fe and Co too low in energy beside many of their compounds, so one that has been made can seem unstable, most of all where that element is among its competing phases.", "r²SCAN can give a metal moments that are too large, or that the real one lacks, and can choose the wrong order."], "caution": "Some of these results are doubtful; see the notes after them.", "values": {"sites": {"La": {"Vzz_1e21_V_per_m2": 2.05, "asymmetry": 0.12, "isotope": "139La", "quadrupole_coupling_size_MHz": 10.2, "highest_NQR_line_MHz": 2.18}, "Co1": {"Vzz_1e21_V_per_m2": 6.64, "asymmetry": 0.64, "Vzz_axis": "along b", "isotope": "59Co", "quadrupole_coupling_size_MHz": 67.5, "highest_NQR_line_MHz": 13.8}, "Co2": {"Vzz_1e21_V_per_m2": -2.6, "asymmetry": 0.52, "Vzz_axis": "towards a neighbouring Ge", "isotope": "59Co", "quadrupole_coupling_size_MHz": 26.4, "highest_NQR_line_MHz": 5.5}, "Ge1": {"Vzz_1e21_V_per_m2": 6.16, "asymmetry": 0.82, "isotope": "73Ge", "quadrupole_coupling_size_MHz": 29.2, "highest_NQR_line_MHz": 4.59}, "Ge2": {"Vzz_1e21_V_per_m2": -12.3, "asymmetry": 0.4, "isotope": "73Ge", "quadrupole_coupling_size_MHz": 58.3, "highest_NQR_line_MHz": 9.59}, "Ge3": {"Vzz_1e21_V_per_m2": -10.7, "asymmetry": 0.53, "isotope": "73Ge", "quadrupole_coupling_size_MHz": 50.8, "highest_NQR_line_MHz": 8.27}}}, "structure": {"cell": {"a": 9.826, "b": 11.98, "c": 5.956}, "sites": [["La", "8j", 0.241, 0.3686, 0], ["Co", "4a", 0, 0, 0.25], ["Co", "8j", 0.1102, 0.6345, 0], ["Ge", "4b", 0.5, 0, 0.25], ["Ge", "8g", 0, 0.2415, 0.25], ["Ge", "8j", 0.1519, 0.1015, 0]], "relaxed_in": "r²SCAN", "starting_structure": "a calculated one from the Alexandria database"}, "ground_state": {"method": "r²SCAN", "program": "dft", "energy_above_hull_meV_per_atom": 20, "magnetic_order": "antiferromagnetic", "kind_of_order_is_decided_in_this_method": false}, "notes_on_the_results": {"notes": ["By Löwdin's projections, Co1's d orbitals hold 7.88 electrons, and dxy + dx²−y² − (dxz + dyz)/2 − dz² is +0.16, with z along the axis of Vzz; Co2's d orbitals hold 8.00 electrons, and dxy + dx²−y² − (dxz + dyz)/2 − dz² is −0.10, with z along the axis of Vzz. These counts move charge from anions to cations, so they compare only between sites with like neighbours, and to about 0.03 electron. A positive imbalance makes Vzz more positive, but uneven p orbitals, which aren't counted, often outweigh it.", "At La, Ge1, Ge2 and Ge3, a coarser mesh of k-points may change the gradient by up to a quarter, or by 0.04 × 10²¹ V/m² where it is small.", "The gradients are those of the magnetic state, whose order, uneven filling of the orbitals or slight distortion can give a site a gradient or an asymmetry that the structure's symmetry forbids. Where it makes a site's atoms differ, the largest is given. Vzz runs from −2.60 to −2.52 at Co2. An NQR line leaves out the hyperfine field of that order, which would split it.", "Where the asymmetry is near 1, Vzz's sign and axis say little.", "The remaining notes are on the crystal's structure and ground state.", "The magnetic order is undecided, since the lowest states are too close to rank with confidence."]}, "run_times": {"this_property": ["r²SCAN single point with electric field gradients, 2 runs (40 atoms, spin-polarised): 5.6 min (96 k-points) and 16 min (180 k-points) on 16 vCPUs (AMD EPYC).", "r²SCAN single point (40 atoms, 160 k-points, spin-polarised): 24 min on 16 vCPUs (AMD EPYC).", "Together these used 12 vCPU-hours."]}}